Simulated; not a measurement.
{"formula": "SrBi", "space_group": "P4/mmm", "property": "electric field gradients and quadrupole couplings", "method": {"name": "r²SCAN+rVV10", "program": "dft", "known_error": "In our tests on 74 crystals, 83 quadrupole couplings of various elements lay typically 10% from the measured ones, and within 25% four times in five, though small ones can be far off."}, "notes": ["The gradients are for atoms at rest. Vzz is the tensor's principal value of largest size. A coupling is the size of eQVzz/h, for the isotope's tabulated quadrupole moment Q (Stone, IAEA, INDC(NDS)-0833, 2021, and for Bi arXiv:2503.19488). The gradients are calculated with harder PAW data than usual, which can change the gradients at elements other than Bi by about a tenth.", "Spin–orbit coupling is left out, which can move the gradients at and beside Bi. In our tests it moved some heavy elements' by next to nothing, and Bi's in Bi₂Se₃ by over half."], "caution": "Some of these results are doubtful; see the notes after them.", "structure": {"cell": {"a": 4.345, "c": 3.608}, "sites": [["Sr", "1a", 0, 0, 0], ["Bi", "1d", 0.5, 0.5, 0.5]], "relaxed_in": "r²SCAN+rVV10", "starting_structure": "a calculated one from the Alexandria database"}, "values": {"sites": {"Sr": {"Vzz_1e21_V_per_m2": 4.13, "asymmetry": 0.0, "isotope": "87Sr", "quadrupole_coupling_size_MHz": 30.5, "highest_NQR_line_MHz": 5.08}, "Bi": {"Vzz_1e21_V_per_m2": 77.0, "asymmetry": 0.0, "Vzz_axis": "along c (towards a neighbouring Bi)", "isotope": "209Bi", "quadrupole_coupling_size_MHz": 786, "highest_NQR_line_MHz": 131}}}, "ground_state": {"method": "r²SCAN+rVV10", "program": "dft", "energy_above_hull_meV_per_atom": 82, "magnetic_order": "none"}, "notes_on_the_results": {"notes": ["By Löwdin's projections, Bi's p orbital along the axis of Vzz holds 1.00 electrons, and the two across it 1.32 each on average. These counts move charge from anions to cations, so they compare only between sites with like neighbours, and to about 0.03 electron. In our tests such counts followed large changes of a gradient, but not always those of about 10%.", "At Sr, a coarser mesh of k-points may change the gradient by up to a quarter, or by 0.04 × 10²¹ V/m² where it is small.", "The remaining notes are on the crystal's structure and ground state.", "Another structure of this formula, one built by analogy with a form of SrAs, in space group P-62m, lies 75 meV per atom below the crystal.", "Spin–orbit coupling takes the ground state's density of states at the Fermi level from 0.50 to 0.66 per eV per atom. So large a change may come from a sharp peak, and is then unreliable."]}, "run_times": {"this_property": ["r²SCAN+rVV10 single point with electric field gradients (2 atoms, 14,196 k-points, 800 eV cutoff): 27 s on 16 vCPUs (Intel Xeon).", "r²SCAN+rVV10 single point with electric field gradients (2 atoms, 5,850 k-points, 800 eV cutoff): 65 s on 4 vCPUs (Intel Xeon).", "r²SCAN+rVV10 single point (2 atoms, 3,042 k-points): 14 s on 4 vCPUs (Intel Xeon).", "Together these used 12 vCPU-minutes."]}}